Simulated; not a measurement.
{"formula": "K3NaAu2As2", "space_group": "Pm", "property": "refractive index and optical absorption", "method": {"name": "r²SCAN+rVV10 by independent particles, moved to HSE06's gap, without excitons, local fields, phonons or spin–orbit coupling", "program": "dft", "known_error": "In our tests on 54 crystals with direct gaps over 1.2 eV, it missed the refractive index measured below the gap by 3% on average, while Abbe numbers were about a quarter too high, and absorption near the edge was often only half the measured."}, "notes": ["If p, d or f levels of Au form a band edge, spin–orbit coupling mixes them, which can brighten a weak or forbidden transition, though not one that parity forbids, and can shrink the spread between polarisations.", "The onsets share the error of HSE06's gap. In our tests on 150 semiconductors to which it gave 1 to 4 eV, HSE06 missed the measured gap by 0.3 eV on average, and was up to about 1 eV too narrow in ionic ones."], "caution": "Some of these results are doubtful; see the notes after them.", "values": {"refractive_index_at_long_wavelengths": 2.79, "electronic_permittivity": 7.91, "refractive_index_at_589_nm": 3.85, "refractive_index_at_589_nm_by_polarisation": {"at 31° from c": 2.7, "at 45° from a": 4.0, "along b": 4.84}, "birefringence_at_long_wavelengths": 0.763, "birefringence_at_589_nm": 2.147, "abbe_number": null, "onset_of_direct_absorption_at_1_per_μm_eV": 1.72, "onset_above_band_gap_eV": 0.41, "onset_of_direct_absorption_at_10_per_μm_eV": 2.1, "direct_absorption_at_589_nm_per_μm": 10, "efficiency_of_an_ideal_solar_cell_0.5_μm_thick_by_direct_absorption_percent": 22.4}, "structure": {"cell": {"a": 5.97, "b": 6.033, "c": 6.237, "beta": 104.42}, "sites": [["K", "1a", 0, 0, 0], ["K", "1a", 0.3589, 0, 0.6668], ["K", "1b", 0.0684, 0.5, 0.3447], ["Na", "1b", 0.7062, 0.5, 0.6751], ["Au", "2c", 0.5348, 0.2501, 0.1837], ["As", "1a", 0.7986, 0, 0.452], ["As", "1b", 0.2924, 0.5, 0.8967]], "relaxed_in": "r²SCAN+rVV10", "starting_structure": "a calculated one from the Open Quantum Materials Database"}, "ground_state": {"method": "r²SCAN+rVV10", "program": "dft", "energy_above_hull_meV_per_atom": 18, "magnetic_order": "none"}, "notes_on_the_results": {"notes": ["Every transition is moved up by 0.32 eV, which makes the least direct gap 1.47 eV, as in HSE06. The band gap in HSE06 is 1.31 eV, and without phonons nothing is absorbed between the two.", "The transition across r²SCAN+rVV10's least direct gap, at Γ, is weak: its Kane energy 2|p|²/m is 0.27 eV, as a mean over polarisations. The first transition at that point whose mean Kane energy is 1 eV or more lies 0.41 eV higher.", "Some polarisation reaches 1 per μm at 1.54 eV, and at 2.08 eV all of them do, a spread of 0.54 eV. The first polarisation lies at 28° from c and the last at 30° from a, 78° apart.", "Up to 8 eV, the mean ε₂, smoothed by 0.1 eV, has peaks of 9.7 at 2.4 eV and 12 at 3.5 eV.", "Light of 589 nm lies above the direct gap, so the index there is the real part of a complex one, which we haven't tested and which can change fast with the wavelength. The mean index doesn't rise from 656 nm to 486, where it is 3.62 and 3.05, so it has no Abbe number.", "The mean indices, the absorption, its onsets and the efficiency are from n and k averaged over the three principal polarisations, whose permittivities are the eigenvalues of the complex tensor. The electronic permittivity is the mean of those eigenvalues in the static limit, and so needn't be the mean index squared. At 589 nm the three polarisations have indices of 2.70, 4.00 and 4.84, and coefficients 4πk/λ of 4.9, 2.4 and 24 per μm. The onsets that are given for single polarisations are for linear ones, which needn't be these. Where the polarisations differ much, a real film or powder can be far from their mean, depending on its grains' size and orientation.", "Sunlight (AM1.5G) offers 35.6 mA/cm² above the band gap of 1.31 eV, of which a film 500 nm thick on a mirror, with no reflection at its front, absorbs 24.3 by direct transitions. With only the radiative loss of a perfect absorber with that gap, a film's efficiency would be 22.4%.", "Spin–orbit coupling, which is left out, narrows the least direct gap by 0.08 eV, and may move the onsets by as much.", "The remaining notes are on the crystal's structure and ground state.", "At its size, the gap in r²SCAN+rVV10 is typically 20 to 40% too narrow, by our tests, and can be under half the real one."]}, "run_times": {"this_property": ["HSE06 single point with band energies (8 atoms, 72 k-points, bands at 4 k-points): 28 s on 16 vCPUs (AMD EPYC).", "r²SCAN+rVV10 single point with independent-particle optics (8 atoms, 80 k-points, 92 bands, k·p interpolation between the k-points): 29 s on 4 vCPUs (AMD EPYC).", "r²SCAN+rVV10 single point with independent-particle optics (8 atoms, 80 k-points, 1 k-point for the optics, 13 empty bands): 22 s on 4 vCPUs (AMD EPYC).", "Together these used 11 vCPU-minutes."]}}